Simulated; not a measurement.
{"formula": "Ce2HfVN5", "space_group": "Cmc2_1", "property": "Bader charges", "method": {"name": "r²SCAN, with Bader's analysis of the density", "program": "our DFT code", "known_error": "In our tests on over 100 crystals, our DFT code's and VASP's mean charges of an element differed by 0.01 e in the median, and by about 0.3 e at most, in perchlorates, where our DFT code's match a calculation with all the electrons."}, "notes": ["Sites are numbered by element in the order of the structure's list, and are given only where an element's atoms differ by 0.05 e or more.", "A Bader charge is not an oxidation state: in a salt it's usually smaller, and in an alloy it also counts how the atoms share the space.", "Our own script averages the atoms' charges, and gives any maximum of the density on a bond between two like atoms of a non-metal or metalloid to those atoms.", "Electrons between the atoms, as in an electride, count as an atom's unless the density has a maximum there.", "The values leave out spin–orbit coupling.", "The remaining notes are on the crystal's structure and ground state.", "r²SCAN leaves the 4f electron of trivalent Ce at the Fermi level, which can make an insulator a metal. A partly filled 4f shell has several states in r²SCAN, and a calculation can end in one that is up to 0.1 eV per atom above the lowest.", "r²SCAN can give a metal moments that are too large, or that the real one lacks, and can choose the wrong order."], "structure": {"cell": {"a": 3.341, "b": 13.362, "c": 10.349}, "sites": [["Ce", "4a", 0, 0.1108, 0], ["Ce", "4a", 0, 0.1435, 0.392], ["Hf", "4a", 0, 0.21, 0.6831], ["V", "4a", 0, 0.4828, 0.2282], ["N", "4a", 0, 0.0442, 0.6505], ["N", "4a", 0, 0.2837, 0.0347], ["N", "4a", 0, 0.3152, 0.3131], ["N", "4a", 0, 0.3702, 0.6891], ["N", "4a", 0, 0.4909, 0.899]], "relaxed_in": "r²SCAN", "starting_structure": "a calculated one from the Alexandria database"}, "values": {"mean_charges_e": {"Ce": 1.94, "Hf": 2.31, "V": 1.85, "N": -1.61}, "charges_of_unlike_sites_e": {"N1": -1.54, "N2": -1.67, "N3": -1.72, "N4": -1.65, "N5": -1.46}, "mean_basin_volumes_Å3": {"Ce": 16.3, "Hf": 10.6, "V": 7.9, "N": 12.9}}, "ground_state": {"method": "r²SCAN", "program": "our DFT code", "energy_above_hull_meV_per_atom": 58, "magnetic_order": "ferromagnetic"}, "run_times": {"this_property": ["Our DFT code, r²SCAN single point with Bader charges (18 atoms, 432 k-points, spin-polarised): 4.0 min on 16 vCPUs (Intel Xeon)."]}}